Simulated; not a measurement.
{"formula": "Ba3Ni7B2", "space_group": "R-3m", "property": "relaxed structure and formation energy", "method": {"name": "r²SCAN", "program": "dft", "known_error": "On alloys and other crystals with few anions or none in our tests, it missed measured formation enthalpies by 0.05 eV per atom and volumes by 1.5% on average. Its competing phases and elements may have used any of our builds. Put on one zero, their energies agreed within 0.13 meV per atom in nine of ten, but about one magnetic run in fifty ended in another state."}, "notes": ["A learned potential took the relaxation's first steps, and DFT finished it. No distortion of lower symmetry was looked for, except any that an order of spins or orbitals brings, so the crystal may be unstable against one.", "The hull is built from a list of measured and predicted phases of these elements, in the same method. Most of those were relaxed by a learned potential and then loosely by DFT, which in a few left the potential's cell as it was.", "In our tests the cohesive energies of 22 transition metals missed by 0.4 eV per atom on average, and a compound carries its elements' errors in proportion.", "The states at the Fermi level are averaged over about 0.1 eV.", "A label such as Ba1 counts that element's sites, in the structure's order.", "The formation energy is relative to bcc Ba, ferromagnetic fcc Ni and α-rhombohedral B.", "Our list of phases has no other structure of this formula, so none was compared."], "structure": {"cell": {"a": 5.411, "c": 22.17}, "sites": [["Ba", "3a", 0, 0, 0], ["Ba", "6c", 0, 0, 0.1455], ["Ni", "3b", 0, 0, 0.5], ["Ni", "18h", 0.1577, 0.8423, 0.3929], ["B", "6c", 0, 0, 0.3279]], "relaxed_in": "r²SCAN", "before_relaxation": {"source": "a calculated one from the Alexandria database", "space_group": "R-3m", "cell": {"a": 5.457, "c": 22.622}, "sites": [["Ba", "3a", 0, 0, 0], ["Ba", "6c", 0, 0, 0.1448], ["Ni", "3b", 0, 0, 0.5], ["Ni", "18h", 0.1596, 0.8404, 0.3926], ["B", "6c", 0, 0, 0.3291]]}}, "values": {"formation_energy_eV_per_atom": -0.032, "energy_above_hull_meV_per_atom": 144, "cohesive_energy_eV_per_atom": 4.29, "band_gap_eV": 0.0, "states_at_fermi_level_per_eV_per_atom": 0.39, "unenhanced_sommerfeld_coefficient_mJ_per_K2_per_mol_of_atoms": 0.93, "density_g_per_cm3": 7.48, "volume_Å3_per_atom": 15.62, "magnetic_order": "none", "dimensions_of_bonding": 3, "is_polar": false, "nearest_neighbours_Å": {"Ni–B": 2.04, "Ni–Ni": 2.56, "Ba–Ni": 3.01}, "neighbours": {"Ba1": "12 Ni at 3.01 Å, 6 B at 3.13 Å and 2 Ba at 3.23 Å", "Ba2": "12 Ni (3 at 3.16, 3 at 3.29 and 6 at 3.31 Å) and 4 Ba (1 at 3.23 and 3 at 3.26 Å)", "Ni1": "6 Ni at 2.80 Å and 6 Ba at 3.16 Å [icosahedron]", "Ni2": "2 B at 2.04 and 2.06 Å (100° apart), 6 Ni at 2.56 to 2.85 Å and 5 Ba (2 at 3.01, 1 at 3.29 and 2 at 3.31 Å)", "B": "6 Ni (3 at 2.04 and 3 at 2.06 Å) and 3 Ba at 3.13 Å"}, "lowest_mixture_of_other_formulas": [{"formula": "BaNi12B6", "space_group": "R-3m", "share_of_atoms": 0.528, "formation_energy_eV_per_atom": -0.319, "structure_is_from": "the Materials Project"}, {"formula": "Ba2Ni3", "space_group": "P-3m1", "share_of_atoms": 0.417, "formation_energy_eV_per_atom": -0.018, "structure_is_from": "OQMD"}, {"formula": "Ba", "share_of_atoms": 0.056}], "energy_above_that_mixture_meV_per_atom": 144}, "notes_on_the_results": {"notes": ["The relaxed crystal is itself among the listed phases, one built by analogy with a form of Ca₃Ni₇B₂.", "No lower state came from starting with parallel spins."]}, "run_times": {"relaxation_and_ground_state": ["The learned potential PET-OMat, first guess at the structure, which DFT may not use (12 atoms): 9 s on 4 vCPUs (AMD EPYC).", "r²SCAN single point, 5 runs (12 atoms): from 15 s (196 k-points, light settings) to 28 s (500 k-points) on 4 vCPUs (Intel Xeon), summing to 1.8 min.", "r²SCAN relaxation (12 atoms, 196 k-points, 6 steps): 12 s on 16 vCPUs (Intel Xeon).", "r²SCAN single point with band energies (12 atoms, 256 k-points, bands at 150 k-points): 17 s on 16 vCPUs (Intel Xeon).", "Together these used 16 vCPU-minutes."]}}